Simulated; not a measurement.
{"formula": "ScRe2", "space_group": "P6_3/mmc", "property": "electron–phonon coupling and superconductivity", "method": {"name": "Harmonic phonons and their coupling to the electrons by linear response in PBEsol, with spin–orbit coupling, and then the isotropic Eliashberg equations, with an assumed μ* of 0.13, the conventional value (arXiv:cond-mat/9604124), which we take at the phonons' root mean square energy", "program": "dft", "known_error": "In our tests on 11 heavy superconductors it gave 0.4 to 3.4 times the measured transition temperatures, and typically 0.8 times."}, "notes": ["The mesh of phonons stands for a supercell 16 Å wide. The electrons' smearing of 0.4 eV, with which the phonons were calculated, can hide a weak charge-density wave. For the sums over the Fermi surface, the phonons and their coupling were interpolated onto a much denser mesh.", "Our own script gets the gap at 0 K, which is Δ and not 2Δ, from the isotropic transition by Mitrović's fit, the coherence length from that gap, and the penetration depth from λ and the plasma energy, as means over directions for a crystal without defects.", "It's in PBEsol since we don't run r²SCAN's linear response with spin–orbit coupling."], "caution": "Some of these results are doubtful; see the notes after them.", "structure": {"cell": {"a": 5.267, "c": 8.557}, "sites": [["Sc", "4f", "1/3", "2/3", 0.0622], ["Re", "2a", 0, 0, 0], ["Re", "6h", 0.8283, 0.6566, 0.25]], "relaxed_in": "r²SCAN", "starting_structure": "a measured one from the Crystallography Open Database"}, "values": {"electron_phonon_coupling_lambda": 0.51, "lambda_by_the_element_that_moves": {"Sc": 0.1, "Re": 0.42}, "three_lowest_branches_share_of_lambda_percent": 8, "most_strongly_coupled_share_of_the_zone_that_gives_half_of_lambda_percent": 46, "superconducting_temperature_K": 1.6, "superconducting_temperature_at_other_mu_star_K": {"0.10": 2.6, "0.16": 0.83}, "superconducting_temperature_anisotropic_K": 1.8, "superconducting_temperature_by_mcmillans_formula_K": 1.7, "superconducting_temperature_by_allen_and_dynes_formula_K": 1.8, "superconducting_gap_meV": 0.24, "gap_spread_percent": 61, "london_penetration_depth_nm": 65, "coherence_length_nm": 210, "sommerfeld_coefficient_with_phonon_enhancement_mJ_per_K2_per_mol_of_formula_units": 7.5, "states_of_both_spins_at_fermi_level_per_eV_per_atom": 0.7, "plasma_energy_eV": 3.7, "root_mean_square_fermi_speed_1e6_m_per_s": 0.36, "coupling_weighted_logarithmic_mean_phonon_energy_meV": 18, "coupling_weighted_root_mean_square_phonon_energy_meV": 20, "lambda_times_mean_square_phonon_energy_meV2": 200, "phonon_energy_below_which_half_of_lambda_lies_meV": 18, "highest_phonon_energy_meV": 33}, "measured": ["Measured: superconducting temperature 4.2 K (MgZn2 type)."], "ground_state": {"method": "r²SCAN", "program": "dft", "energy_above_hull_meV_per_atom": 0, "magnetic_order": "none"}, "notes_on_the_results": {"notes": ["The values aren't for the structure given, but for the one to which it relaxes again in PBEsol without spin–orbit coupling, where its volume is 1.6% smaller.", "The density of states is averaged over much less than 0.1 eV, and a mean over that range differs from it.", "The anisotropic transition temperature is from equations that let the gap vary over the Fermi surface, and follow the density of states away from the Fermi level. At a quarter of that temperature, the middle 90% of the states at the Fermi level have gaps of 0.16 to 0.32 meV, a spread of 61% of their mean.", "With an eighth of the points on the mesh for the Fermi surface, λ comes out within 1%, and the transition within 0.1 K. The full mesh's density of states is within 3% of the converged one. The phonons' own mesh wasn't refined. At q = (0.5, 0, 0) and q = (0.5, 0, 0.5) in the reciprocal axes of the cell that is given, where a distortion would double the primitive cell, the phonons are merely interpolated, so an instability there could be missed."]}, "run_times": {"this_property": ["PBEsol single point, 2 runs (12 atoms): 7 s (75 k-points) and 15 s (600 k-points) on 4 vCPUs (Intel Xeon).", "PBEsol relaxation (12 atoms, 245 k-points, 5 steps): 15 s on 4 vCPUs (Intel Xeon).", "PBEsol+SOC DFPT electron–phonon coupling with its ground state, Boltzmann resistivity and Eliashberg equations (12 atoms, 144 k-points, 18-point q-mesh, 3,888-point fine k- and q-mesh): 50 min on 60 vCPUs (Intel Xeon).", "Together these used 50 vCPU-hours."]}}